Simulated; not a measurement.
{"formula": "Pt2Cu3Zn", "space_group": "Cmmm", "property": "orbital make-up of the electronic states", "method": {"name": "r²SCAN, with Löwdin's projections of the states", "program": "our DFT code", "known_error": "In our tests on 61 crystals, our DFT code and VASP agreed within 0.05 eV on a centre and 1 point on a share nine times in ten, but another choice of orbitals often changes a share by 10 to 60% of itself, and typically moves a centre by 0.1 eV, or by 0.3 for an early metal's d and 0.7 for a metal's p."}, "notes": ["Our DFT code projects the states on free atoms' orbitals, made orthogonal by Löwdin's method, and our own script averages over energy, so counts and shares are approximate.", "A shell's centre is the mean energy of the middle 80% of its filled states, over all its element's atoms, and its marks are the means around their 10% and 90% points. Its count includes its share of the bonds, so a formally empty shell has one too.", "In our tests against measurement (in arXiv:1505.05245 and arXiv:2007.11150), r²SCAN put the d states of Zn and Cd 1.6 to 3.2 eV too high.", "Energies are from the Fermi level, and states are counted down to −12 eV, or −17 for Zn 3d. A shell may have gaps between its marks, so its centre is a mean and needn't be a level. Weight in a distant band can pull a mark far out, and the centre too.", "Densities of states are of both spins, and are converged to about 5%, except beside narrow peaks and in dips. Those at the Fermi level are averaged over about 0.1 eV, so beside a steep edge they take in its tail.", "These states are calculated without spin–orbit coupling, which would split Pt 5d."], "caution": "Some of these results are doubtful; see the notes after them.", "values": {"filled_shells": {"Pt 5d": {"electrons_per_atom": 9.3, "centre_eV": -3.29, "lower_mark_eV": -5.6, "upper_mark_eV": -1.0}, "Cu 3d": {"electrons_per_atom": 9.8, "centre_eV": -2.7, "lower_mark_eV": -4.4, "upper_mark_eV": -1.4}, "Zn 3d": {"electrons_per_atom": 10.0, "centre_eV": -7.47, "lower_mark_eV": -7.7, "upper_mark_eV": -6.5}}, "states_at_the_fermi_level_per_eV_per_atom": 0.3, "mean_states_per_eV_per_atom_in_ranges_from_the_fermi_level": {"−1.5 to 0 eV": 0.95, "−0.3 to 0 eV": 0.33, "0 to 0.3 eV": 0.28, "0 to 1.5 eV": 0.28}, "shares_at_the_fermi_level_percent": {"Pt 5d": 32, "Cu 3d": 23, "the rest": 45}, "states_at_the_fermi_level_per_eV_per_atom_of_its_element": {"Pt 5d": 0.29, "Cu 3d": 0.14, "Zn 3d": 0.005}}, "structure": {"cell": {"a": 3.754, "b": 11.242, "c": 3.729}, "sites": [["Pt", "4i", 0, 0.3404, 0], ["Cu", "2c", 0.5, 0, 0.5], ["Cu", "4j", 0, 0.1681, 0.5], ["Zn", "2a", 0, 0, 0]], "relaxed_in": "r²SCAN", "starting_structure": "a calculated one from the Alexandria database"}, "ground_state": {"method": "r²SCAN", "program": "our DFT code", "energy_above_hull_meV_per_atom": 41, "magnetic_order": "none"}, "notes_on_the_results": {"notes": ["Within 1.5 eV of the Fermi level the density of states, per eV and atom and averaged over about 0.1 eV, is highest (2.20) at −1.30 eV. Within 1.5 eV of the Fermi level it is lowest (0.25) at +0.45 eV.", "The rest of the states lies in shells that aren't named, such as most elements' outer s, or in no orbital, as between the atoms. At the Fermi level it is so large that the named shells are a poor description. Most metals' empty p shells aren't projected on, so their neighbours' counts and shares take in part of that weight."]}, "run_times": {"this_property": ["Our DFT code, r²SCAN single point with density of states (6 atoms, 10×10×10 k-mesh, 18×18×18 k-mesh for the density of states): 27 s on 16 vCPUs (AMD EPYC)."]}}